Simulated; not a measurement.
{"formula": "Mg2ZrPt9", "space_group": "P4/mmm", "property": "Bader charges", "method": {"name": "r²SCAN, with Bader's analysis of the density", "program": "our DFT code", "known_error": "In our tests on over 100 crystals, our DFT code's and VASP's mean charges of an element differed by 0.01 e in the median, and by about 0.3 e at most, in perchlorates, where our DFT code's match a calculation with all the electrons."}, "notes": ["Sites are numbered by element in the order of the structure's list, and are given only where an element's atoms differ by 0.05 e or more.", "A Bader charge is not an oxidation state: in a salt it's usually smaller, and in an alloy it also counts how the atoms share the space.", "Our own script averages the atoms' charges, and gives any maximum of the density on a bond between two like atoms of a non-metal or metalloid to those atoms.", "Electrons between the atoms, as in an electride, count as an atom's unless the density has a maximum there.", "The values leave out spin–orbit coupling."], "structure": {"cell": {"a": 3.967, "c": 11.834}, "sites": [["Mg", "2g", 0, 0, 0.3382], ["Zr", "1a", 0, 0, 0], ["Pt", "1c", 0.5, 0.5, 0], ["Pt", "2e", 0, 0.5, 0.5], ["Pt", "2h", 0.5, 0.5, 0.3351], ["Pt", "4i", 0, 0.5, 0.17]], "relaxed_in": "r²SCAN", "starting_structure": "a calculated one from the Alexandria database"}, "values": {"mean_charges_e": {"Mg": 1.66, "Zr": 1.95, "Pt": -0.59}, "charges_of_unlike_sites_e": {"Pt1": -0.63, "Pt2": -0.58, "Pt3": -0.55, "Pt4": -0.59}, "mean_basin_volumes_Å3": {"Mg": 5.0, "Zr": 11.2, "Pt": 18.3}}, "ground_state": {"method": "r²SCAN", "program": "our DFT code", "energy_above_hull_meV_per_atom": 7, "magnetic_order": "none"}, "run_times": {"this_property": ["Our DFT code, r²SCAN single point with Bader charges (12 atoms, 486 k-points): 28 s on 4 vCPUs (AMD EPYC)."]}}